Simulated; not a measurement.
{"formula": "Cd2Sn2SbAs3", "space_group": "C2", "property": "surface energy and work function", "of": {"face": "(1 0 0)", "terminations": ["half a plane of SbAs, with CdSn at 1.58 Å beneath it as cut", "half a plane of SbAs, with CdSn at 1.58 Å beneath it as cut"]}, "method": {"name": "r²SCAN+rVV10 on a slab", "program": "dft", "known_error": "In our r²SCAN tests, work functions were 0.2 eV too low on average and up to 0.7 (37 faces of 16 crystals), and five elements' mean surface energies within 21% of measurement; compounds' are untested."}, "notes": ["The surface stress is rough: in our test on one face of a metal, it went from 0.8 to 1.9 N/m with the mesh and the thickness.", "The cut leaves half of one plane on each side, and a face that ends in a whole plane can have very different values.", "The cut breaks 2.6 Cd–As (2.64 Å), 2.6 Cd–Sb (2.79 Å), 2.6 Sn–As (2.62 Å) and 2.6 Sn–Sb (2.79 Å) bonds per nm², for the two new faces together.", "The slab's two sides end in the same planes, but their atoms may lie differently, so its energy and stress are their means, and any pair of numbers has one for each.", "The slab is bare and stoichiometric. A learned potential (PET-OMat) chose its cut and starting positions, from which r²SCAN+rVV10 relaxed it, with its middle held. A reconstruction may have been missed, and no other thickness was tried.", "The values leave out spin–orbit coupling."], "caution": "Some of these results are doubtful; see the notes after them.", "values": {"mean_surface_energy_J_per_m2": 0.66, "work_function_eV": null, "mean_tensile_surface_stress_averaged_over_directions_N_per_m": 1.0, "outer_atoms_move_out_from_slab_middle_A": [{"As": 0.07, "Sb": 0.19}, {"As": 0.07, "Sb": 0.19}]}, "structure": {"cell": {"a": 13.642, "b": 6.202, "c": 6.239, "beta": 116.67}, "sites": [["Cd", "4c", 0.1316, 0, 0.8689], ["Sn", "4c", 0.1278, 0.4765, 0.3875], ["Sb", "2a", 0, 0.7406, 0], ["As", "2b", 0, 0.2362, 0.5], ["As", "4c", 0.2498, 0.7349, 0.7432]], "relaxed_in": "r²SCAN+rVV10", "starting_structure": "a calculated one from the Open Quantum Materials Database", "slab": {"atoms": 48, "thickness_A": 18.3, "surface_cell": {"a": 6.24, "b": 12.4, "gamma": 90.0}}}, "ground_state": {"method": "r²SCAN+rVV10", "program": "dft", "energy_above_hull_meV_per_atom": 11, "magnetic_order": "none"}, "notes_on_the_results": {"notes": ["The crystal has next to no gap, but the slab has one of 0.80 eV, and its Fermi level is taken at the middle of that. So its levels are unreliable, and aren't given as values.", "Relaxing forms new Sb–As bonds of 2.69 Å.", "It moves Sn atoms by up to 1.2 Å, so the values are of a face that has rearranged, and may no longer end as it was cut.", "Another cut of this face gives 0.79 J/m², as the mean of its two sides.", "Another cut of this face gives 0.72 J/m².", "The remaining notes are on the crystal's structure and ground state.", "The ground state's bands, in r²SCAN+rVV10, touch or overlap only slightly, and that functional can close a real gap."]}, "run_times": {"this_property": ["The learned potential PET-OMat, first guess at the structure, which DFT may not use (8 atoms): 11 s on 4 vCPUs (AMD EPYC).", "The learned potential PET-OMat, screening and relaxations of candidate slabs, 3 runs (at most 112 atoms): from 52 s (1 face) to 3.7 min (15 faces) on 16 vCPUs, summing to 5.5 min.", "r²SCAN+rVV10 relaxation in a fixed cell, 7 runs (cell with vacuum): from 1.7 min (24 atoms, 30 k-points, 6 steps) to 7.4 min (48 atoms, 18 k-points, 16 steps) on 16 vCPUs (AMD EPYC), summing to 27 min.", "r²SCAN+rVV10 single point, 14 runs: from 51 s (8 atoms, 864 k-points) to 4.2 min (48 atoms, 45 k-points, cell with vacuum) on 16 vCPUs (AMD EPYC), summing to 30 min.", "r²SCAN+rVV10 single point with band energies, 4 runs (cell with vacuum): from 2.4 min (24 atoms, 56 k-points, bands at 20 k-points) to 6.2 min (48 atoms, 45 k-points, bands at 17 k-points) on 16 vCPUs (AMD EPYC), summing to 17 min.", "Together these used 21 vCPU-hours.", "These runs were for 7 cuts of its faces together."]}}